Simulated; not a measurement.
{"material": "amorphous Ti₀.₉Al₀.₁O₁.₉₅ on monolayer MoS₂", "family": "amorphous insulators on monolayer channels", "design": {"channel": "MoS2", "host": "Ti", "guest": "Al", "share": 0.1, "nitrogen": 0}, "what": "one cell of amorphous Ti₀.₉Al₀.₁O₁.₉₅", "formula": "Al4Ti32O70", "method": "Quenched from the melt with the learned potential PET-MAD, which also gave the vibrations, and relaxed with its cell in r²SCAN (our DFT code). The gap with vibrations is from one snapshot, so its difference from the gap at rest is noisy. A gap is at Γ. It passes over one filled level for every 20 anions, and up to as many empty ones that are spread over fewer than ten atoms. The number of empty levels that are passed over is 1 in r²SCAN, 1 in HSE06, and in dielectric-dependent PBE0 1 at rest and 2 in the snapshot. So those four gaps may not all end on the same level. With 1 empty level passed over in each, and the same filled ones, the gaps would be 3.33, 4.51, 5.26 and 4.89 eV. Our DFT code is version 0.2.0, and VASP is version 6.6.1, in our patched build r10. PET-MAD gives forces in two ways, as the gradient of its energy and by a quicker direct prediction, which needn't agree with it. This cell was quenched with the gradient, and the glasses in the method's own check against measurements with the direct forces. The optical permittivity is from r²SCAN in VASP.", "check_against_measurements": {"summary": "This method failed its check, against 20 barriers for holes by photoemission on MoS₂ and WS₂ of one or more layers. A change of insulator was 1.31 eV off (root mean square), where 0.5 was allowed and predicting no change gives 1.28. The values were 1.0 eV off, and the worst, one each of TiO₂ and ZnO, 2.5 eV. Three changes of channel on silica were 0.95 eV off, against 0.57. Six conduction edges by internal photoemission were from 0.4 eV too low to 1.4 eV too high. These figures are from before hydrogen was tethered to the anions in the melt. The channel's gap, which the barrier for electrons subtracts, is unchecked, as are the density, the permittivity and the bonds.", "properties": {}}, "caveats": ["By our own rule, a cell is partly crystallised if its cations' strongest Bragg peak is over half a perfect crystal's. Glassy ones have 0.15 to 0.4 of it, and some lie between.", "The hybrid's gaps of these glasses can miss those of real films by about 2 eV either way. Silica's is 9.9 eV against a measured 8.9 (Afanas'ev and Stesmans, 2000)."], "quench_ps": 14.4, "partly_crystallised": false, "density_g_cm3": 2.999, "optical_permittivity_zz": 4.04, "gap_ev": {"r2scan": 3.332, "hse06": 4.514, "dielectric_dependent_pbe0": 5.259, "dielectric_dependent_pbe0_with_vibrations": 4.942}, "cations": {"Al": {"anions_around": 4.5, "median_bond_angstrom": 1.783}, "Ti": {"anions_around": 5.094, "median_bond_angstrom": 1.896}}, "largest_force_left_ev_angstrom": 0.031, "structure_from_learned_potential": {"lattice_angstrom": [[11.546, 0.0, 0.0], [0.0, 11.546, 0.0], [0.0, 0.0, 11.546]], "sites_fractional": [["O", 0.8094, 0.7778, 0.2885], ["O", 0.8441, 0.8843, 0.9161], ["O", 0.2548, 0.2425, 0.7868], ["O", 0.4262, 0.7621, 0.7625], ["O", 0.8493, 0.6375, 0.8814], ["O", 0.6214, 0.2084, 0.6101], ["Ti", 0.963, 0.4221, 0.9249], ["Ti", 0.8093, 0.6237, 0.7192], ["Ti", 0.792, 0.444, 0.1683], ["Ti", 0.5007, 0.3192, 0.5981], ["Ti", 0.3147, 0.1755, 0.909], ["Ti", 0.9316, 0.8214, 0.3748], ["Ti", 0.5978, 0.9421, 0.2705], ["O", 0.2387, 0.7071, 0.0386], ["O", 0.2381, 0.1714, 0.0597], ["O", 0.2311, 0.0236, 0.8988], ["Ti", 0.7536, 0.1433, 0.6623], ["O", 0.64, 0.4096, 0.2034], ["O", 0.0298, 0.8597, 0.2492], ["Ti", 0.202, 0.6194, 0.9159], ["O", 0.6407, 0.0175, 0.0283], ["O", 0.4032, 0.6747, 0.5364], ["Ti", 0.3915, 0.8121, 0.6059], ["Al", 0.2284, 0.2372, 0.6379], ["O", 0.178, 0.3219, 0.2643], ["O", 0.7584, 0.1189, 0.8115], ["O", 0.4445, 0.6275, 0.1106], ["O", 0.6928, 0.731, 0.6773], ["O", 0.5619, 0.4686, 0.9697], ["Ti", 0.4652, 0.5724, 0.4292], ["Ti", 0.7003, 0.6719, 0.255], ["Ti", 0.0316, 0.3368, 0.3057], ["O", 0.8691, 0.5347, 0.5939], ["Ti", 0.1901, 0.9622, 0.5324], ["O", 0.486, 0.3794, 0.7425], ["O", 0.0837, 0.5165, 0.9352], ["O", 0.3616, 0.2646, 0.5698], ["O", 0.0841, 0.8905, 0.9723], ["Ti", 0.2731, 0.325, 0.1355], ["O", 0.4483, 0.1048, 0.8852], ["O", 0.3304, 0.9001, 0.4728], ["O", 0.3283, 0.5491, 0.8526], ["O", 0.5885, 0.6461, 0.3622], ["Ti", 0.4338, 0.4368, 0.8747], ["O", 0.2519, 0.8838, 0.675], ["O", 0.6116, 0.8041, 0.179], ["O", 0.7865, 0.9811, 0.6212], ["Al", 0.168, 0.0193, 0.0435], ["O", 0.0487, 0.873, 0.5278], ["O", 0.3434, 0.7664, 0.2703], ["Al", 0.7544, 0.0065, 0.9175], ["O", 0.1823, 0.0998, 0.5908], ["O", 0.0399, 0.0641, 0.1196], ["Ti", 0.9349, 0.8799, 0.6369], ["O", 0.9816, 0.1908, 0.2751], ["O", 0.6369, 0.9017, 0.4162], ["O", 0.7207, 0.5992, 0.1127], ["O", 0.2222, 0.925, 0.1532], ["O", 0.0305, 0.9499, 0.7479], ["O", 0.8337, 0.7961, 0.5177], ["Ti", 0.3115, 0.9094, 0.2922], ["O", 0.8332, 0.0987, 0.0286], ["O", 0.9218, 0.9863, 0.379], ["O", 0.4111, 0.3226, 0.2036], ["O", 0.6186, 0.9294, 0.8369], ["O", 0.9917, 0.6672, 0.408], ["Ti", 0.9613, 0.3663, 0.6201], ["Ti", 0.2966, 0.612, 0.1946], ["Ti", 0.5263, 0.3694, 0.1056], ["Ti", 0.6977, 0.1481, 0.1168], ["O", 0.1331, 0.7369, 0.8303], ["O", 0.9787, 0.4079, 0.4459], ["Ti", 0.1092, 0.7752, 0.1256], ["Ti", 0.1632, 0.9012, 0.8146], ["O", 0.6999, 0.5267, 0.7836], ["Ti", 0.9032, 0.55, 0.4347], ["O", 0.0057, 0.2832, 0.9911], ["Ti", 0.0382, 0.0243, 0.2851], ["O", 0.9371, 0.4088, 0.7743], ["O", 0.6104, 0.7002, 0.9225], ["O", 0.982, 0.7157, 0.0501], ["Ti", 0.575, 0.7892, 0.78], ["O", 0.3562, 0.5389, 0.3242], ["O", 0.7953, 0.5411, 0.3159], ["Ti", 0.9578, 0.7844, 0.9106], ["O", 0.4499, 0.9836, 0.2647], ["O", 0.2571, 0.4787, 0.1055], ["O", 0.4474, 0.8683, 0.0012], ["O", 0.5207, 0.4432, 0.5014], ["O", 0.6766, 0.0755, 0.253], ["O", 0.8039, 0.2696, 0.1546], ["O", 0.873, 0.2375, 0.6156], ["Ti", 0.6927, 0.8655, 0.5551], ["O", 0.1727, 0.0074, 0.3673], ["O", 0.5417, 0.8726, 0.6212], ["O", 0.1071, 0.3286, 0.6185], ["Ti", 0.5219, 0.7451, 0.0554], ["Ti", 0.7109, 0.5615, 0.9369], ["Al", 0.5189, 0.9879, 0.9415], ["O", 0.1463, 0.6608, 0.2245], ["O", 0.3779, 0.3278, 0.9769], ["O", 0.5843, 0.2357, 0.0582], ["O", 0.8169, 0.4435, 0.0012], ["O", 0.9246, 0.7519, 0.7252], ["O", 0.9544, 0.4232, 0.2041], ["Ti", 0.9414, 0.1916, 0.0982]]}, "structure_after_r2scan": {"lattice_angstrom": [[11.748, 0.105, -0.205], [0.105, 11.149, 0.091], [-0.205, 0.091, 11.671]], "sites_fractional": [["O", 0.8034, 0.7815, 0.2909], ["O", 0.8501, 0.8791, 0.9078], ["O", 0.2524, 0.2457, 0.7872], ["O", 0.4409, 0.7496, 0.7604], ["O", 0.8601, 0.6156, 0.8898], ["O", 0.6149, 0.1974, 0.6125], ["Ti", 0.9475, 0.4468, 0.9186], ["Ti", 0.8229, 0.6008, 0.7265], ["Ti", 0.7833, 0.441, 0.1691], ["Ti", 0.4925, 0.3101, 0.5993], ["Ti", 0.3147, 0.1733, 0.9076], ["Ti", 0.9284, 0.8265, 0.3725], ["Ti", 0.5812, 0.9444, 0.281], ["O", 0.2434, 0.7216, 0.0498], ["O", 0.237, 0.1783, 0.0542], ["O", 0.2341, 0.0181, 0.9056], ["Ti", 0.7534, 0.143, 0.6631], ["O", 0.6326, 0.4116, 0.202], ["O", 0.0198, 0.8613, 0.2435], ["Ti", 0.2106, 0.6029, 0.947], ["O", 0.6483, 0.0132, 0.0163], ["O", 0.4051, 0.6643, 0.5362], ["Ti", 0.3968, 0.8023, 0.6099], ["Al", 0.2225, 0.2393, 0.6405], ["O", 0.1772, 0.3335, 0.2482], ["O", 0.7629, 0.124, 0.8111], ["O", 0.4491, 0.6271, 0.1089], ["O", 0.7087, 0.7277, 0.6787], ["O", 0.5599, 0.4694, 0.9654], ["Ti", 0.4694, 0.5679, 0.4271], ["Ti", 0.6954, 0.6738, 0.2581], ["Ti", 0.036, 0.3452, 0.3001], ["O", 0.8626, 0.5328, 0.5802], ["Ti", 0.1873, 0.9561, 0.5394], ["O", 0.4822, 0.3815, 0.7377], ["O", 0.0829, 0.5091, 0.9278], ["O", 0.3514, 0.2629, 0.5723], ["O", 0.0823, 0.8941, 0.98], ["Ti", 0.2702, 0.3317, 0.1253], ["O", 0.4479, 0.1069, 0.8774], ["O", 0.3259, 0.8965, 0.4792], ["O", 0.3273, 0.556, 0.8598], ["O", 0.5921, 0.6436, 0.3679], ["Ti", 0.4338, 0.4378, 0.8692], ["O", 0.2545, 0.8742, 0.6803], ["O", 0.6012, 0.8099, 0.1869], ["O", 0.7919, 0.9769, 0.6268], ["Al", 0.1663, 0.0248, 0.0441], ["O", 0.0479, 0.8691, 0.5328], ["O", 0.3578, 0.7718, 0.2753], ["Al", 0.7619, 0.0065, 0.9154], ["O", 0.1754, 0.0982, 0.5963], ["O", 0.0434, 0.079, 0.1168], ["Ti", 0.9387, 0.8695, 0.6401], ["O", 0.9854, 0.1976, 0.2756], ["O", 0.6368, 0.9036, 0.4209], ["O", 0.7109, 0.6062, 0.1137], ["O", 0.2151, 0.9343, 0.1656], ["O", 0.0343, 0.9366, 0.7535], ["O", 0.8384, 0.795, 0.515], ["Ti", 0.3093, 0.9171, 0.3042], ["O", 0.8339, 0.0989, 0.0295], ["O", 0.928, 0.9945, 0.3754], ["O", 0.4063, 0.3237, 0.1951], ["O", 0.6215, 0.9308, 0.8251], ["O", 0.994, 0.669, 0.401], ["Ti", 0.9557, 0.3719, 0.6157], ["Ti", 0.3064, 0.6275, 0.198], ["Ti", 0.5212, 0.3708, 0.1034], ["Ti", 0.6974, 0.1412, 0.1141], ["O", 0.1371, 0.7313, 0.847], ["O", 0.9816, 0.4085, 0.4417], ["Ti", 0.1089, 0.7805, 0.1295], ["Ti", 0.1705, 0.8903, 0.8186], ["O", 0.6964, 0.5267, 0.7853], ["Ti", 0.9022, 0.553, 0.4287], ["O", 0.9841, 0.2951, 0.9811], ["Ti", 0.042, 0.0267, 0.2808], ["O", 0.9206, 0.4371, 0.7635], ["O", 0.6205, 0.7065, 0.9239], ["O", 0.9941, 0.706, 0.0494], ["Ti", 0.5882, 0.7834, 0.7723], ["O", 0.3651, 0.533, 0.3179], ["O", 0.7928, 0.5363, 0.3127], ["Ti", 0.9705, 0.7817, 0.9102], ["O", 0.4366, 0.0024, 0.2803], ["O", 0.2552, 0.4947, 0.0851], ["O", 0.4544, 0.8698, 0.9952], ["O", 0.5203, 0.4309, 0.4986], ["O", 0.6689, 0.0678, 0.2478], ["O", 0.798, 0.2653, 0.1629], ["O", 0.8671, 0.2429, 0.6144], ["Ti", 0.6992, 0.8594, 0.5579], ["O", 0.1695, 0.006, 0.3741], ["O", 0.5451, 0.8614, 0.6148], ["O", 0.1002, 0.3342, 0.6264], ["Ti", 0.5306, 0.7438, 0.0543], ["Ti", 0.7047, 0.5578, 0.9375], ["Al", 0.5265, 0.9867, 0.9293], ["O", 0.1587, 0.6654, 0.2328], ["O", 0.3784, 0.33, 0.972], ["O", 0.5805, 0.2321, 0.0593], ["O", 0.8024, 0.437, 0.007], ["O", 0.9322, 0.7337, 0.7278], ["O", 0.95, 0.4242, 0.1957], ["Ti", 0.9361, 0.2031, 0.0951]]}, "run_times": ["r²SCAN and HSE06 on the channel in our DFT code, 2 runs (3 to 12 atoms): 8 to 30 s each on 16 vCPUs (AMD EPYC, Intel Xeon).", "melt and quench of the film with PET-MAD, 16 runs (130 atoms): 1,498 to 1,637 s each on 4 vCPUs (AMD EPYC).", "relaxation of the sheet on the film with PET-MAD and D3, 16 runs (166 atoms): 417 to 901 s each on 4 vCPUs (AMD EPYC).", "r²SCAN+rVV10 relaxation of the stack in our DFT code, 16 runs (166 atoms): 62 to 197 s each on 16 vCPUs (AMD EPYC, Intel Xeon).", "melt, quench and vibrations of the glass with PET-MAD, on its energy's gradient, 6 runs (106 atoms): 1,972 to 2,192 s each on 4 vCPUs (Intel Xeon).", "r²SCAN relaxation of the glass in our DFT code, 6 runs (106 atoms): 150 to 600 s each on 16 vCPUs (AMD EPYC).", "levels of the glass in our DFT code, once with HSE06 and twice with dielectric-dependent PBE0, 6 runs (106 atoms): 259 to 404 s each on 16 vCPUs (AMD EPYC)."]}